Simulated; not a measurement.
{"formula": "CrF4", "space_group": "I4_1md", "property": "refractive index and optical absorption", "method": {"name": "r²SCAN+U by independent particles, moved to HSE06's gap, without excitons, local fields, phonons or spin–orbit coupling", "program": "dft", "known_error": "We have no test on magnets, and in our tests on 54 other crystals with direct gaps over 1.2 eV, it missed the refractive index measured below the gap by 3% on average."}, "notes": ["The onsets share the error of HSE06's gap. In our tests on 44 magnetic insulators of 3d metals, HSE06 missed the measured gap, mostly an edge of absorption, by 0.7 eV on average, and was usually too wide.", "Coordinates of k are in the reciprocal axes of the conventional cell.", "The remaining notes are on the crystal's structure and ground state.", "In our tests on five chlorides and bromides, the gap in r²SCAN with a U was up to 1.5 eV too narrow. We have tested no fluoride, whose gap may be several eV too narrow.", "r²SCAN+U can choose the wrong magnetic order, or give one to a crystal that really has none."], "caution": "Some of these results are doubtful; see the notes after them.", "structure": {"cell": {"a": 6.328, "c": 5.967}, "sites": [["Cr", "4a", 0, 0, 0], ["F", "8b", 0, 0.1975, 0.2465], ["F", "8b", 0, 0.2071, 0.8168]], "relaxed_in": "r²SCAN+U (U = 1 eV on Cr)", "starting_structure": "a calculated one from the Open Quantum Materials Database"}, "values": {"refractive_index_at_long_wavelengths": 1.7, "electronic_permittivity": 2.88, "refractive_index_at_589_nm": 1.73, "refractive_index_at_589_nm_by_polarisation": {"across c": 1.74, "along c": 1.71}, "birefringence_at_long_wavelengths": 0.018, "birefringence_at_589_nm": 0.025, "abbe_number": 29, "onset_of_direct_absorption_at_1_per_μm_eV": 4.9, "onset_above_band_gap_eV": 1.63, "onset_of_direct_absorption_at_10_per_μm_eV": 4.96, "direct_absorption_at_589_nm_per_μm": 0, "efficiency_of_an_ideal_solar_cell_0.5_μm_thick_by_direct_absorption_percent": 0.3}, "ground_state": {"method": "r²SCAN+U", "program": "dft", "energy_above_hull_meV_per_atom": 12, "magnetic_order": "antiferromagnetic"}, "notes_on_the_results": {"notes": ["Every transition is moved up by 2.00 eV, which makes the least direct gap 3.29 eV, as in HSE06. The band gap in HSE06 is 3.27 eV, and without phonons nothing is absorbed between the two.", "The transition across r²SCAN+U's least direct gap, at the zone-boundary point k = (1, 0, 0), is forbidden or nearly so: its Kane energy 2|p|²/m is under 0.01 eV. No transition at that point up to 3.0 eV higher has a mean Kane energy of 1 eV.", "Direct absorption that is under 1 per μm, but can still matter in a thick piece, begins at the least direct gap of 3.29 eV.", "Some polarisation reaches 1 per μm at 4.90 eV, and at 5.04 eV all of them do, a spread of 0.15 eV. By axis, it is first reached at 4.90 eV across c and 5.04 eV along c.", "Up to 10 eV, the mean ε₂, smoothed by 0.1 eV, has peaks of 2.8 at 5.2 eV, 2.0 at 7.0 eV, 4.1 at 8.2 eV and 5.3 at 9.6 eV.", "The shift exceeds the gap that it corrects, so the strength of the absorption near the edge is uncertain. Where that absorption is strong, the index is uncertain too, even at long wavelengths. In a magnet one shift for all transitions is crude, and those within an ion's own shell, which colour many such crystals, are missing.", "The remaining notes are on the crystal's structure and ground state.", "The crystal's relaxation began in space group Fdd2 with 10 atoms in the primitive cell, and ended within 0.03 Å of the higher symmetry of space group I4_1md.", "The crystal lies 12 meV per atom above another structure of this formula, a measured one (COD 1535142) in space group C2/c."]}, "run_times": {"this_property": ["HSE06 single point (10 atoms, 4×4×4 k-mesh, spin-polarised): 21 s on 16 vCPUs (Intel Xeon).", "r²SCAN+U single point with independent-particle optics (10 atoms, 7×7×7 k-mesh, 80 bands, k·p interpolation between the k-points, spin-polarised): 60 s on 16 vCPUs (Intel Xeon).", "r²SCAN+U single point with independent-particle optics (10 atoms, 7×7×7 k-mesh, 1 k-point for the optics, 24 empty bands, spin-polarised): 19 s on 16 vCPUs (AMD EPYC).", "Together these used 27 vCPU-minutes."]}}